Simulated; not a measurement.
{"formula": "CeMo2Si2C", "space_group": "P4/mmm", "property": "orbital make-up of the electronic states", "method": {"name": "r²SCAN, with Löwdin's projections of the states", "program": "our DFT code", "known_error": "In our tests on 61 crystals, our DFT code and VASP agreed within 0.05 eV on a centre and 1 point on a share nine times in ten, but another choice of orbitals often changes a share by 10 to 60% of itself, and typically moves a centre by 0.1 eV, or by 0.3 for an early metal's d and 0.7 for a metal's p."}, "notes": ["Our DFT code projects the states on free atoms' orbitals, made orthogonal by Löwdin's method, and our own script averages over energy, so counts and shares are approximate.", "A shell's centre is the mean energy of the middle 80% of its filled states, over all its element's atoms, and its marks are the means around their 10% and 90% points. Its count includes its share of the bonds, so a formally empty shell has one too.", "Energies are from the Fermi level, and states are counted down to −12 eV, or −17 for Ce 5d, Mo 4d, Si 3p and C 2p. A shell may have gaps between its marks, so its centre is a mean and needn't be a level. Weight in a distant band can pull a mark far out, and the centre too.", "Densities of states are of both spins, and are converged to about 5%, except beside narrow peaks and in dips. Those at the Fermi level are averaged over about 0.1 eV, so beside a steep edge they take in its tail.", "The rest of the states lies in shells that aren't named, such as most elements' outer s, or in no orbital, as between the atoms. Most metals' empty p shells aren't projected on, so their neighbours' counts and shares take in part of that weight.", "The d shell of Ce is wide enough to take in part of the neighbours' states, so its weight in the filled states and at the Fermi level can be too high.", "These states are calculated without spin–orbit coupling, which would split Ce 4f.", "The remaining notes are on the crystal's structure and ground state.", "r²SCAN leaves the 4f electron of trivalent Ce at the Fermi level, which can make an insulator a metal. A partly filled 4f shell has several states in r²SCAN, and a calculation can end in one that is up to 0.1 eV per atom above the lowest.", "r²SCAN can give a metal moments that are too large, or that the real one lacks, and can choose the wrong order."], "structure": {"cell": {"a": 4.218, "c": 5.357}, "sites": [["Ce", "1a", 0, 0, 0], ["Mo", "2e", 0, 0.5, 0.5], ["Si", "2h", 0.5, 0.5, 0.2215], ["C", "1b", 0, 0, 0.5]], "relaxed_in": "r²SCAN", "starting_structure": "a calculated one from the Materials Project"}, "values": {"filled_shells": {"Ce 5d": {"electrons_per_atom": 2.2, "centre_eV": -3.3, "lower_mark_eV": null, "upper_mark_eV": -0.7}, "Ce 4f": {"electrons_per_atom": 1.1, "centre_eV": -0.55, "lower_mark_eV": -2.4, "upper_mark_eV": -0.1}, "Mo 4d": {"electrons_per_atom": 5.2, "centre_eV": -3.05, "lower_mark_eV": -7.1, "upper_mark_eV": -0.7}, "Si 3p": {"electrons_per_atom": 2.7, "centre_eV": -3.5, "lower_mark_eV": -6.8, "upper_mark_eV": -1.4}, "C 2p": {"electrons_per_atom": 3.1, "centre_eV": -4.25, "lower_mark_eV": -5.9, "upper_mark_eV": -2.0}}, "states_at_the_fermi_level_per_eV_per_atom": 0.48, "mean_states_per_eV_per_atom_in_ranges_from_the_fermi_level": {"−1.5 to 0 eV": 0.6, "−0.3 to 0 eV": 0.63, "0 to 0.3 eV": 0.63, "0 to 1.5 eV": 1.61}, "shares_at_the_fermi_level_percent": {"Mo 4d": 40, "Ce 4f": 35, "Ce 5d": 9, "Si 3p": 8, "C 2p": 4, "the rest": 3}, "states_at_the_fermi_level_per_eV_per_atom_of_its_element": {"Ce 5d": 0.26, "Ce 4f": 1.01, "Mo 4d": 0.57, "Si 3p": 0.12, "C 2p": 0.11}}, "ground_state": {"method": "r²SCAN", "program": "our DFT code", "energy_above_hull_meV_per_atom": 0, "magnetic_order": "antiferromagnetic"}, "notes_on_the_results": {"notes": ["Part of Ce 5d lies far down, among the s bands, which pull its lower mark down to −8.8 eV, so that isn't given as a value.", "Within 1.5 eV of the Fermi level the density of states, per eV and atom and averaged over about 0.1 eV, is highest (3.14) at +1.30 eV. Within 1.5 eV of the Fermi level it is lowest (0.37) at −0.85 eV."]}, "run_times": {"this_property": ["Our DFT code, r²SCAN single point with density of states (12 atoms, 252 k-points, 1,452-point k-mesh for the density of states, spin-polarised): 52 s on 16 vCPUs (AMD EPYC)."]}}